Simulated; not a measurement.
{"formula": "PdPtAuAl", "space_group": "P4mm", "property": "orbital make-up of the electronic states", "method": {"name": "r²SCAN, with Löwdin's projections of the states", "program": "our DFT code", "known_error": "In our tests on 61 crystals, our DFT code and VASP agreed within 0.05 eV on a centre and 1 point on a share nine times in ten, but another choice of orbitals often changes a share by 10 to 60% of itself, and typically moves a centre by 0.1 eV, or by 0.3 for an early metal's d and 0.7 for a metal's p."}, "notes": ["Our DFT code projects the states on free atoms' orbitals, made orthogonal by Löwdin's method, and our own script averages over energy, so counts and shares are approximate.", "A shell's centre is the mean energy of the middle 80% of its filled states, over all its element's atoms, and its marks are the means around their 10% and 90% points. Its count includes its share of the bonds, so a formally empty shell has one too.", "Energies are from the Fermi level, and states are counted down to −12 eV, or −17 for Al 3p. A shell may have gaps between its marks, so its centre is a mean and needn't be a level. Weight in a distant band can pull a mark far out, and the centre too.", "Densities of states are of both spins, and are converged to about 5%, except beside narrow peaks and in dips. Those at the Fermi level are averaged over about 0.1 eV, so beside a steep edge they take in its tail.", "The rest of the states lies in shells that aren't named, such as most elements' outer s, or in no orbital, as between the atoms. Most metals' empty p shells aren't projected on, so their neighbours' counts and shares take in part of that weight.", "These states are calculated without spin–orbit coupling, which would split Au 5d and Pt 5d."], "values": {"filled_shells": {"Pd 4d": {"electrons_per_atom": 9.4, "centre_eV": -3.35, "lower_mark_eV": -5.5, "upper_mark_eV": -1.6}, "Pt 5d": {"electrons_per_atom": 9.1, "centre_eV": -3.72, "lower_mark_eV": -6.2, "upper_mark_eV": -1.6}, "Au 5d": {"electrons_per_atom": 9.7, "centre_eV": -4.07, "lower_mark_eV": -5.9, "upper_mark_eV": -1.8}, "Al 3p": {"electrons_per_atom": 2.2, "centre_eV": -4.86, "lower_mark_eV": -8.3, "upper_mark_eV": -0.9}}, "states_at_the_fermi_level_per_eV_per_atom": 0.28, "mean_states_per_eV_per_atom_in_ranges_from_the_fermi_level": {"−1.5 to 0 eV": 0.44, "−0.3 to 0 eV": 0.27, "0 to 0.3 eV": 0.28, "0 to 1.5 eV": 0.28}, "shares_at_the_fermi_level_percent": {"Al 3p": 25, "Pt 5d": 21, "Pd 4d": 17, "Au 5d": 9, "the rest": 27}, "states_at_the_fermi_level_per_eV_per_atom_of_its_element": {"Pd 4d": 0.19, "Pt 5d": 0.23, "Au 5d": 0.1, "Al 3p": 0.28}}, "structure": {"cell": {"a": 2.903, "c": 7.22}, "sites": [["Pd", "1a", 0, 0, 0], ["Pt", "1a", 0, 0, 0.4301], ["Au", "1b", 0.5, 0.5, 0.7203], ["Al", "1b", 0.5, 0.5, 0.2168]], "relaxed_in": "r²SCAN", "starting_structure": "a calculated one from the Alexandria database"}, "ground_state": {"method": "r²SCAN", "program": "our DFT code", "energy_above_hull_meV_per_atom": 26, "magnetic_order": "none"}, "notes_on_the_results": {"notes": ["Within 1.5 eV of the Fermi level the density of states, per eV and atom and averaged over about 0.1 eV, is highest (1.02) at the lower end of that range. Within 1.5 eV of the Fermi level it is lowest (0.23) at the upper end of that range."]}, "run_times": {"this_property": ["Our DFT code, r²SCAN single point with density of states (4 atoms, 720 k-points, 4,761-point k-mesh for the density of states): 33 s on 4 vCPUs (AMD EPYC)."]}}